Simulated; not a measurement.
{"material": "Pd(111) on Ta-ended Ta₂N(10−11) (ε-Fe₂N structure)", "family": "metal films on ceramics with which they would react", "design": {"metal": "Pd(111)", "substrate": "Ta2N(10-11):Ta"}, "interface": "Pd(111) on Ta-ended Ta₂N(10−11) (ε-Fe₂N structure)", "metal_structure": "fcc", "model": "A clean film on a clean face, at 0 K. It is strained to a common cell with at least six of its atoms to a layer, and never to a smaller one or a multiple of that, even where the two lattices match, so it usually meets the face at many different sites. The work of adhesion is the work to part them, or twice the metal's surface energy if that is less. The contact angle follows from it by the Young–Dupré equation.", "method": "r²SCAN+rVV10 with PAW at 450 eV, in the DFT code. The learned potential PET-MAD searched for the face's reconstruction and the film's placing, and DFT relaxed the lowest that it found, with the ceramic's lower half held and the film's outer layers rigid. There is no dipole correction. Each material's crystal and surface energy, and an insulator's band edges, were calculated once beforehand, and aren't among this design's timed runs.", "check_against_measurements": {"summary": "This method failed its check. On 45 pairs that would react, changes in the work of adhesion were 1.3 J/m² from those of liquid drops, mostly read at second hand, where 0.45 was allowed and predicting none gives 0.94. Under half of the large changes had the right sign. The drops' works were divided by 0.78, for temperature. A real drop lies on the products of its reaction, while this film lies on the unreacted crystal. The angle was not scored, and the height and any barrier are unchecked.", "properties": {}}, "known_limit": "The work to part is the strained film's, while the metal's surface energy is the unstrained one. The contact angle, the cap on the work of adhesion and any interface energy therefore mix the two, and may be biased where the strain changes the film's area by over 5%, as it does in this cell. The size of that bias wasn't calculated.", "warnings": ["This face's ending names its highest atoms, or an ionic crystal's highest cation, which needn't make up its whole outer plane."], "caution": "Some of these results are doubtful; see the notes after them.", "work_of_adhesion_J_per_m2": 3.78, "work_to_part_J_per_m2": 5.27, "work_to_part_before_sides_relax_J_per_m2": 6.31, "work_to_part_by_PET_MAD_J_per_m2": 4.67, "given_back_as_sides_relax_J_per_m2": {"film": 0.81, "ceramic": 0.24}, "contact_angle_degrees": 0, "metal_surface_energy_J_per_m2": 1.89, "ceramic_surface_energy_mean_of_both_faces_J_per_m2": 3.28, "first_layer_above_highest_ceramic_atom_angstrom": 1.54, "first_layer_to_nearest_ceramic_atom": {"Pd–Ta": {"least_angstrom": 2.43, "mean_angstrom": 2.6, "film_atoms": 12, "film_atoms_near_the_least": 11, "near_means_within_angstrom": 0.35}, "Pd–N": {"least_angstrom": 2.62, "mean_angstrom": 3.6, "film_atoms": 12, "film_atoms_near_the_least": 1, "near_means_within_angstrom": 0.35}}, "in_the_top_angstrom_of_a_cell_of_the_bare_face": "3 Ta", "area_angstrom2": 70.9, "film_principal_strains": [-0.0408, -0.0605], "angle_as_laid_between_film_shortest_in_plane_bond_and_face_shortest_repeat_degrees": 0.0, "k_mesh": [5, 2, 1], "crystals": ["Ta₂N is indexed in P-31m, with a = 5.279 Å, c = 4.921 Å, as DFT relaxed it. It started from the Materials Project's entry mp-1079438, which PET-MAD relaxed first."], "structure_relaxed_by_PET_MAD": {"cell_angstrom": [[1.931, -4.913, 0.0], [12.503, 4.913, 0.0], [0.0, 0.0, 29.154]], "elements": ["Ta", "Ta", "Ta", "Ta", "Ta", "Ta", "N", "N", "Ta", "Ta", "N", "N", "Ta", "Ta", "N", "N", "Ta", "Ta", "Ta", "Ta", "Ta", "Ta", "Ta", "Ta", "N", "N", "Ta", "Ta", "N", "N", "Ta", "Ta", "N", "N", "Ta", "Ta", "Ta", "Ta", "Ta", "Ta", "Ta", "Ta", "N", "N", "Ta", "Ta", "N", "N", "Ta", "Ta", "N", "N", "Ta", "Ta", "Pd", "Pd", "Pd", "Pd", "Pd", "Pd", "Pd", "Pd", "Pd", "Pd", "Pd", "Pd", "Pd", "Pd", "Pd", "Pd", "Pd", "Pd", "Pd", "Pd", "Pd", "Pd", "Pd", "Pd", "Pd", "Pd", "Pd", "Pd", "Pd", "Pd", "Pd", "Pd", "Pd", "Pd", "Pd", "Pd", "Pd", "Pd", "Pd", "Pd", "Pd", "Pd", "Pd", "Pd", "Pd", "Pd", "Pd", "Pd"], "positions_angstrom": [[12.296, 3.139, 14.685], [7.004, -1.612, 14.688], [9.681, 2.66, 14.108], [4.258, -2.184, 14.198], [7.369, 1.039, 13.68], [2.029, -3.894, 13.923], [9.416, 0.84, 13.196], [2.151, 0.893, 13.285], [11.536, 0.757, 12.982], [4.29, 0.762, 13.173], [13.026, 2.244, 12.886], [5.761, 2.263, 12.905], [9.146, -1.1, 12.578], [1.906, -1.059, 12.615], [11.304, -1.222, 12.237], [4.051, -1.189, 12.281], [11.544, 3.586, 11.956], [6.211, -1.336, 11.978], [9.167, 1.768, 11.321], [3.863, -3.147, 11.372], [13.512, 1.52, 10.923], [6.238, 1.518, 10.914], [11.126, -0.352, 10.243], [3.897, -0.341, 10.288], [11.331, 4.453, 9.996], [6.046, -0.46, 9.996], [8.183, -0.565, 9.728], [0.966, -0.565, 9.728], [9.654, 0.958, 9.438], [2.437, 0.958, 9.438], [11.115, 2.492, 9.107], [5.829, -2.422, 9.107], [13.24, 2.412, 8.883], [7.955, -2.501, 8.883], [8.162, 2.275, 8.646], [2.876, -2.638, 8.646], [13.099, 0.456, 8.083], [5.882, 0.456, 8.083], [9.98, 0.173, 7.452], [2.764, 0.173, 7.452], [13.033, 3.26, 6.89], [7.748, -1.654, 6.89], [9.882, -1.759, 6.614], [2.665, -1.759, 6.614], [10.087, 3.144, 6.505], [4.801, -1.769, 6.505], [13.572, -0.297, 6.042], [6.356, -0.297, 6.042], [7.845, 1.229, 5.957], [2.559, -3.684, 5.957], [9.898, 1.328, 5.5], [4.612, -3.585, 5.5], [11.942, 1.009, 5.64], [4.726, 1.009, 5.64], [15.74, 1.821, 16.502], [16.672, -0.783, 15.436], [18.258, 1.36, 16.17], [20.038, 3.529, 17.085], [19.312, -1.048, 16.516], [20.796, 1.037, 16.109], [22.153, 3.352, 15.52], [24.253, 5.28, 15.539], [23.339, 0.87, 16.09], [24.897, 2.832, 16.675], [14.216, -0.192, 16.738], [15.132, -2.677, 16.874], [14.456, 1.269, 19.107], [15.412, -1.178, 19.068], [17.032, 0.852, 18.771], [18.591, 2.897, 19.122], [17.978, -1.58, 18.93], [19.628, 0.482, 18.828], [21.27, 2.521, 19.125], [22.816, 4.471, 17.979], [22.235, 0.068, 19.165], [23.761, 2.06, 18.988], [25.286, 4.127, 19.062], [26.246, 1.608, 19.049], [13.047, 0.715, 21.407], [14.012, -1.742, 21.407], [15.613, 0.305, 21.407], [17.214, 2.352, 21.407], [16.579, -2.151, 21.407], [18.18, -0.104, 21.407], [19.781, 1.943, 21.407], [21.382, 3.99, 21.407], [20.746, -0.514, 21.407], [22.347, 1.534, 21.407], [23.948, 3.581, 21.407], [24.914, 1.124, 21.407], [15.825, 1.806, 23.654], [16.79, -0.65, 23.654], [18.392, 1.397, 23.654], [19.993, 3.444, 23.654], [19.357, -1.06, 23.654], [20.958, 0.988, 23.654], [22.559, 3.035, 23.654], [24.16, 5.082, 23.654], [23.524, 0.578, 23.654], [25.126, 2.625, 23.654], [14.224, -0.241, 23.654], [15.189, -2.697, 23.654]]}, "structure_relaxed_by_DFT": {"cell_angstrom": [[1.931, -4.913, 0.0], [12.503, 4.913, 0.0], [0.0, 0.0, 29.154]], "elements": ["Ta", "Ta", "Ta", "Ta", "Ta", "Ta", "N", "N", "Ta", "Ta", "N", "N", "Ta", "Ta", "N", "N", "Ta", "Ta", "Ta", "Ta", "Ta", "Ta", "Ta", "Ta", "N", "N", "Ta", "Ta", "N", "N", "Ta", "Ta", "N", "N", "Ta", "Ta", "Ta", "Ta", "Ta", "Ta", "Ta", "Ta", "N", "N", "Ta", "Ta", "N", "N", "Ta", "Ta", "N", "N", "Ta", "Ta", "Pd", "Pd", "Pd", "Pd", "Pd", "Pd", "Pd", "Pd", "Pd", "Pd", "Pd", "Pd", "Pd", "Pd", "Pd", "Pd", "Pd", "Pd", "Pd", "Pd", "Pd", "Pd", "Pd", "Pd", "Pd", "Pd", "Pd", "Pd", "Pd", "Pd", "Pd", "Pd", "Pd", "Pd", "Pd", "Pd", "Pd", "Pd", "Pd", "Pd", "Pd", "Pd", "Pd", "Pd", "Pd", "Pd", "Pd", "Pd"], "positions_angstrom": [[12.338, 3.149, 14.667], [7.009, -1.604, 14.652], [9.682, 2.672, 14.092], [4.283, -2.175, 14.173], [7.375, 1.06, 13.655], [2.05, -3.891, 13.864], [9.414, 0.846, 13.204], [2.148, 0.879, 13.263], [11.534, 0.761, 12.968], [4.288, 0.734, 13.187], [13.029, 2.239, 12.866], [5.749, 2.263, 12.87], [9.16, -1.092, 12.514], [1.929, -1.083, 12.539], [11.301, -1.212, 12.216], [4.058, -1.195, 12.25], [11.543, 3.599, 11.935], [6.206, -1.335, 11.942], [9.2, 1.755, 11.314], [3.89, -3.16, 11.359], [13.514, 1.518, 10.897], [6.244, 1.515, 10.897], [11.12, -0.363, 10.221], [3.889, -0.353, 10.255], [11.331, 4.453, 9.996], [6.046, -0.46, 9.996], [8.183, -0.565, 9.728], [0.966, -0.565, 9.728], [9.654, 0.958, 9.438], [2.437, 0.958, 9.438], [11.115, 2.492, 9.107], [5.829, -2.422, 9.107], [13.24, 2.412, 8.883], [7.955, -2.501, 8.883], [8.162, 2.275, 8.646], [2.876, -2.638, 8.646], [13.099, 0.456, 8.083], [5.882, 0.456, 8.083], [9.98, 0.173, 7.452], [2.764, 0.173, 7.452], [13.033, 3.26, 6.89], [7.748, -1.654, 6.89], [9.882, -1.759, 6.614], [2.665, -1.759, 6.614], [10.087, 3.144, 6.505], [4.801, -1.769, 6.505], [13.572, -0.297, 6.042], [6.356, -0.297, 6.042], [7.845, 1.229, 5.957], [2.559, -3.684, 5.957], [9.898, 1.328, 5.5], [4.612, -3.585, 5.5], [11.942, 1.009, 5.64], [4.726, 1.009, 5.64], [15.741, 1.884, 16.412], [16.697, -0.716, 15.339], [18.282, 1.395, 16.118], [20.041, 3.562, 17.008], [19.337, -1.007, 16.456], [20.811, 1.069, 15.998], [22.146, 3.46, 15.437], [24.22, 5.354, 15.512], [23.342, 0.977, 16.164], [24.915, 2.914, 16.605], [14.233, -0.135, 16.643], [15.147, -2.64, 16.81], [14.477, 1.296, 19.012], [15.426, -1.151, 18.981], [17.037, 0.87, 18.602], [18.592, 2.91, 19.036], [17.986, -1.555, 18.834], [19.632, 0.503, 18.746], [21.27, 2.542, 19.028], [22.826, 4.506, 17.946], [22.234, 0.105, 19.054], [23.766, 2.096, 18.894], [25.31, 4.161, 18.971], [26.254, 1.628, 18.961], [13.057, 0.724, 21.297], [14.022, -1.732, 21.297], [15.623, 0.315, 21.297], [17.224, 2.362, 21.297], [16.589, -2.142, 21.297], [18.19, -0.095, 21.297], [19.791, 1.952, 21.297], [21.392, 4.0, 21.297], [20.756, -0.504, 21.297], [22.357, 1.543, 21.297], [23.958, 3.59, 21.297], [24.924, 1.134, 21.297], [15.835, 1.816, 23.544], [16.801, -0.64, 23.544], [18.402, 1.407, 23.544], [20.003, 3.454, 23.544], [19.367, -1.05, 23.544], [20.968, 0.997, 23.544], [22.569, 3.044, 23.544], [24.17, 5.092, 23.544], [23.535, 0.588, 23.544], [25.136, 2.635, 23.544], [14.234, -0.231, 23.544], [15.2, -2.688, 23.544]]}, "work_of_adhesion_is_capped": "The calculated work to part is larger than the metal's own work of cohesion, so the work of adhesion is the latter. The work to part is the interface's, and a margin of under about 0.1 J/m² doesn't settle which would break first.", "notes_on_the_results": {"warnings": ["The first layer has been pulled out of shape. For 1 of its 12 Pd, the nearest atom of the film's other layers is 3.64 Å away, against 2.70 Å as it was laid. Parting the film just behind that layer wasn't calculated.", "In every placing that PET-MAD tried, some atom left its layer, so this interface is not abrupt.", "By PET-MAD's energies of known phases, these two would react, by 0.24 eV an atom. This is their contact before any new phase has grown."]}, "run_times": ["search of a film's placings with PET-MAD (102 atoms): 106 s on 16 vCPUs (AMD EPYC).", "r²SCAN+rVV10 relaxation of a slab, 5 runs (48 to 102 atoms): 51 to 997 s each on 16 vCPUs (AMD EPYC)."]}